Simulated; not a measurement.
{"series": "Loss of X from MoX5 as a radical, in the gas", "what_changes": "the ligand X", "about": "These values are gathered from the members' own records, and the series may have further members that aren't given here. A pair of members is compared in the methods that have both. The methods disagree on it if two put it in opposite orders, each by more than any stated margin, and it's otherwise too close to tell if one is within that margin. Signs are counted likewise. A percentage is null where the mean size is within the margin. Agreement between methods doesn't show that they're right.", "quantities": [{"quantity": "the reaction's enthalpy at 298 K, in kJ/mol", "methods_and_checks": ["Single points, in Gaussian bases, on PBE0-D3(BJ) structures, with shared vibrational and spin–orbit terms. CCSD(T) is in a triple-zeta basis, with MP2's correction to quadruple zeta. A member may never have been made. The check that follows covers only the members that are marked as within it. On 30 measured transition metals' bond enthalpies (nearly all to F, Cl or methyl, and none of them to Zr or Hf), ωB97M-V is off by a mean of 18 kJ/mol (4.8%), and passes the marks that were set beforehand."], "members": [{"member": "MoH5 (X = H)", "ωB97M-V": 207.0, "PBE0-D3(BJ)": 202.9, "r²SCAN-D4": 208.7, "ωB97M(2)": 215.3, "CCSD(T)": 217.5}, {"member": "MoMe5 (X = Me)", "note": "It's within the check.", "ωB97M-V": 125.9, "PBE0-D3(BJ)": 123.1, "r²SCAN-D4": 118.3, "ωB97M(2)": 142.3, "CCSD(T)": 139.8}, {"member": "MoEt5 (X = Et)", "note": "It's within the check. ", "ωB97M-V": 115.6, "PBE0-D3(BJ)": 106.6, "r²SCAN-D4": 102.6, "ωB97M(2)": 138.7}, {"member": "MoF5 (X = F)", "note": "It's within the check.", "ωB97M-V": 386.5, "PBE0-D3(BJ)": 383.2, "r²SCAN-D4": 424.3, "ωB97M(2)": 395.7, "CCSD(T)": 384.4}, {"member": "MoCl5 (X = Cl)", "note": "It's within the check.", "ωB97M-V": 165.0, "PBE0-D3(BJ)": 181.7, "r²SCAN-D4": 204.3, "ωB97M(2)": 185.4, "CCSD(T)": 174.6}, {"member": "MoBr5 (X = Br)", "note": "It's within the check. ωB97M-V's reaction energy is 30 kJ/mol below CCSD(T)'s 137 (both electronic), so the main value is unsure.", "ωB97M-V": 92.2, "PBE0-D3(BJ)": 122.0, "r²SCAN-D4": 138.3, "ωB97M(2)": 132.4, "CCSD(T)": 121.8}, {"member": "MoI5 (X = I)", "note": "It's within the check. ωB97M-V's reaction energy is 40 kJ/mol below CCSD(T)'s 94 (both electronic), so the main value is unsure.", "ωB97M-V": 31.0, "PBE0-D3(BJ)": 67.6, "r²SCAN-D4": 69.5, "ωB97M(2)": 83.3, "CCSD(T)": 70.6}, {"member": "Mo(NH2)5 (X = NH2, amido)", "ωB97M-V": 247.5, "PBE0-D3(BJ)": 258.4, "r²SCAN-D4": 279.9, "ωB97M(2)": 258.3, "CCSD(T)": 263.8}, {"member": "Mo(NMe2)5 (X = NMe2, dimethylamido)", "ωB97M-V": 108.4, "PBE0-D3(BJ)": 118.8, "r²SCAN-D4": 142.1, "ωB97M(2)": 140.0}, {"member": "Mo(NEtMe)5 (X = NEtMe, ethylmethylamido)", "ωB97M-V": 108.8, "PBE0-D3(BJ)": 113.9, "r²SCAN-D4": 133.6, "ωB97M(2)": 131.1}, {"member": "Mo(NEt2)5 (X = NEt2, diethylamido)", "ωB97M-V": 75.8, "PBE0-D3(BJ)": 81.2, "r²SCAN-D4": 106.0, "ωB97M(2)": 108.2}, {"member": "Mo(OH)5 (X = OH, hydroxo)", "ωB97M-V": 344.1, "PBE0-D3(BJ)": 346.2, "r²SCAN-D4": 372.9, "ωB97M(2)": 362.7, "CCSD(T)": 355.9}, {"member": "Mo(OMe)5 (X = OMe, methoxo)", "note": "The methods disagree on the spin of Mo(OMe)4: the triplet is lower in PBE0-D3(BJ) and r²SCAN-D4. Every value is for the singlet.", "ωB97M-V": 288.3, "PBE0-D3(BJ)": 297.8, "r²SCAN-D4": 314.4, "ωB97M(2)": 305.0, "CCSD(T)": 310.7}, {"member": "Mo(OEt)5 (X = OEt, ethoxo)", "ωB97M-V": 290.6, "PBE0-D3(BJ)": 288.1, "r²SCAN-D4": 311.5, "ωB97M(2)": 320.8}, {"member": "Mo(OiPr)5 (X = OiPr, isopropoxo)", "note": "The methods disagree on the spin of Mo(OiPr)4: the singlet is lower in ωB97M(2). Every value is for the triplet.", "ωB97M-V": 301.4, "PBE0-D3(BJ)": 299.1, "r²SCAN-D4": 319.2, "ωB97M(2)": 330.4}, {"member": "Mo(OtBu)5 (X = OtBu, tert-butoxo)", "note": "The methods disagree on the spin of Mo(OtBu)4: the triplet is lower in PBE0-D3(BJ) and r²SCAN-D4. Every value is for the singlet.", "ωB97M-V": 261.2, "PBE0-D3(BJ)": 264.2, "r²SCAN-D4": 275.0, "ωB97M(2)": 272.5}], "agreement": {"margin": 4.0, "all methods": {"on_each_member's_sign": {"agree": 16, "disagree": 0}, "on_each_pair's_order": {"agree": 106, "disagree": 9, "too_close_to_tell": 5}}, "PBE0-D3(BJ) against ωB97M-V": {"on_each_member's_sign": {"agree": 16, "disagree": 0}, "on_each_pair's_order": {"agree": 111, "disagree": 4, "too_close_to_tell": 5}, "mean_difference": 6.59, "mean_absolute_difference_as_percent_of_the_mean_size": 4.9, "mean_absolute_difference_in_changes_between_members_as_percent_of_their_mean_size": 10.8}, "r²SCAN-D4 against ωB97M-V": {"on_each_member's_sign": {"agree": 16, "disagree": 0}, "on_each_pair's_order": {"agree": 108, "disagree": 8, "too_close_to_tell": 4}, "mean_difference": 23.2, "mean_absolute_difference_as_percent_of_the_mean_size": 13.1, "mean_absolute_difference_in_changes_between_members_as_percent_of_their_mean_size": 15.2}, "ωB97M(2) against ωB97M-V": {"on_each_member's_sign": {"agree": 16, "disagree": 0}, "on_each_pair's_order": {"agree": 114, "disagree": 0, "too_close_to_tell": 6}, "mean_difference": 23.3, "mean_absolute_difference_as_percent_of_the_mean_size": 11.8, "mean_absolute_difference_in_changes_between_members_as_percent_of_their_mean_size": 10.9}, "CCSD(T) against ωB97M-V": {"on_each_member's_sign": {"agree": 9, "disagree": 0}, "on_each_pair's_order": {"agree": 36, "disagree": 0}, "mean_difference": 16.8, "mean_absolute_difference_as_percent_of_the_mean_size": 8.3, "mean_absolute_difference_in_changes_between_members_as_percent_of_their_mean_size": 9.9}}}, {"quantity": "the length of the bond that breaks, in Å", "methods_and_checks": ["Relaxed in PBE0-D3(BJ), in the DFT code. On 33 measured gas-phase bond lengths, PBE0-D3(BJ) is off by a mean of 0.009 Å (0.5%), and passes the marks that were set beforehand."], "members": [{"member": "MoH5 (X = H)", "PBE0-D3(BJ)": 1.702}, {"member": "MoMe5 (X = Me)", "PBE0-D3(BJ)": 2.12}, {"member": "MoEt5 (X = Et)", "PBE0-D3(BJ)": 2.154}, {"member": "MoF5 (X = F)", "PBE0-D3(BJ)": 1.863}, {"member": "MoCl5 (X = Cl)", "PBE0-D3(BJ)": 2.291}, {"member": "MoBr5 (X = Br)", "PBE0-D3(BJ)": 2.433}, {"member": "MoI5 (X = I)", "PBE0-D3(BJ)": 2.642}, {"member": "Mo(NH2)5 (X = NH2, amido)", "PBE0-D3(BJ)": 1.976}, {"member": "Mo(NMe2)5 (X = NMe2, dimethylamido)", "PBE0-D3(BJ)": 2.013}, {"member": "Mo(NEtMe)5 (X = NEtMe, ethylmethylamido)", "PBE0-D3(BJ)": 2.117}, {"member": "Mo(NEt2)5 (X = NEt2, diethylamido)", "PBE0-D3(BJ)": 2.047}, {"member": "Mo(OH)5 (X = OH, hydroxo)", "PBE0-D3(BJ)": 1.904}, {"member": "Mo(OMe)5 (X = OMe, methoxo)", "PBE0-D3(BJ)": 1.929}, {"member": "Mo(OEt)5 (X = OEt, ethoxo)", "PBE0-D3(BJ)": 1.926}, {"member": "Mo(OiPr)5 (X = OiPr, isopropoxo)", "PBE0-D3(BJ)": 1.928}, {"member": "Mo(OtBu)5 (X = OtBu, tert-butoxo)", "PBE0-D3(BJ)": 1.931}]}]}